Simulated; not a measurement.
{"formula": "Au12In3Sn", "space_group": "Pmm2", "property": "Mössbauer parameters", "of": {"nucleus": "197Au"}, "method": {"name": "r²SCAN", "program": "dft", "known_error": "Those of linear gold(I) were 11 to 38% too small, and those of square-planar gold(III) up to 1.9 mm/s off, most of all where the measured one is near zero."}, "notes": ["Spin–orbit coupling is left out, which can move the gradients at and beside Au, In and Sn. In our tests it moved some heavy elements' by next to nothing, and Bi's in Bi₂Se₃ by over half.", "Where the asymmetry is near 1, the signs and Vzz's axis say little."], "caution": "Some of these results are doubtful; see the notes after them.", "structure": {"cell": {"a": 4.721, "b": 12.249, "c": 5.134}, "sites": [["Au", "1a", 0, 0, -0.0189], ["Au", "1b", 0, 0.5, 0], ["Au", "2g", 0, 0.1229, 0.4866], ["Au", "2g", 0, 0.3719, 0.4953], ["Au", "2h", 0.5, 0.1238, 0.1581], ["Au", "2h", 0.5, 0.2461, 0.6661], ["Au", "2h", 0.5, 0.3703, 0.1636], ["In", "1c", 0.5, 0, 0.6506], ["In", "2g", 0, 0.2494, 0.9971], ["Sn", "1d", 0.5, 0.5, 0.655]], "relaxed_in": "r²SCAN", "starting_structure": "a calculated one from the Materials Project"}, "values": {"sites": {"Au1": {"isomer_shift_mm_per_s": null, "quadrupole_splitting_mm_per_s": -0.69, "Vzz_1e21_V_per_m2": -5.78, "asymmetry": 0.92, "Vzz_axis": "along c"}, "Au2": {"isomer_shift_mm_per_s": null, "quadrupole_splitting_mm_per_s": -0.29, "Vzz_1e21_V_per_m2": -2.55, "asymmetry": 0.63, "Vzz_axis": "along c"}, "Au3": {"isomer_shift_mm_per_s": null, "quadrupole_splitting_mm_per_s": -0.21, "Vzz_1e21_V_per_m2": -1.82, "asymmetry": 0.77, "Vzz_axis": "along a"}, "Au4": {"isomer_shift_mm_per_s": null, "quadrupole_splitting_mm_per_s": 0.46, "Vzz_1e21_V_per_m2": 4.35, "asymmetry": 0.21, "Vzz_axis": "at 70° to its shortest bond (to Au)"}, "Au5": {"isomer_shift_mm_per_s": null, "quadrupole_splitting_mm_per_s": -0.23}, "Au6": {"isomer_shift_mm_per_s": null, "quadrupole_splitting_mm_per_s": 0.68, "Vzz_1e21_V_per_m2": 5.81, "asymmetry": 0.83, "Vzz_axis": "along b (along its bonds to In and Sn)"}, "Au7": {"isomer_shift_mm_per_s": null, "quadrupole_splitting_mm_per_s": -0.34, "Vzz_1e21_V_per_m2": -2.87, "asymmetry": 0.85, "Vzz_axis": "along a"}}}, "ground_state": {"method": "r²SCAN", "program": "dft", "energy_above_hull_meV_per_atom": 17, "magnetic_order": "none"}, "notes_on_the_results": {"notes": ["The parameters are for atoms at rest. Velocities are for the γ ray of 77.3 keV. The splitting has the sign of eQVzz, for the ground level's tabulated quadrupole moment Q of +547 mb (Stone, IAEA, INDC(NDS)-0833, 2021). A site's number counts its element's sites in the structure's order.", "At Au1 the isomer shift comes out as +0.11 mm/s.", "At Au1, a coarser mesh of k-points changes the quadrupole splitting by 0.08 mm/s.", "At Au2 the isomer shift comes out as +0.14 mm/s.", "At Au2, a coarser mesh of k-points changes the quadrupole splitting by 0.03 mm/s.", "At Au3 the isomer shift comes out as +0.26 mm/s.", "At Au3, a coarser mesh of k-points changes the quadrupole splitting by 0.05 mm/s.", "At Au4 the isomer shift comes out as +0.50 mm/s.", "At Au4, a coarser mesh of k-points changes the quadrupole splitting by 0.06 mm/s.", "At Au5 the isomer shift comes out as +0.28 mm/s.", "At Au5, a coarser mesh of k-points changes the quadrupole splitting by 0.06 mm/s.", "So its gradient, in 10²¹ V/m², isn't given as a value: Vzz = −2.14 along a and η = 0.15.", "At Au6 the isomer shift comes out as +0.06 mm/s.", "At Au6, a coarser mesh of k-points changes the quadrupole splitting by 0.04 mm/s.", "At Au7 the isomer shift comes out as +0.35 mm/s.", "At Au7, a coarser mesh of k-points changes the quadrupole splitting by 0.03 mm/s.", "By Löwdin's projections in the DFT code, Au1's d orbitals hold 9.73 electrons, and dxy + dx²−y² − (dxz + dyz)/2 − dz² is −0.01, with z along the axis of Vzz; Au4's d orbitals hold 9.73 electrons, and dxy + dx²−y² − (dxz + dyz)/2 − dz² is 0.00, with z along the axis of Vzz; Au6's d orbitals hold 9.73 electrons, and dxy + dx²−y² − (dxz + dyz)/2 − dz² is 0.00, with z along the axis of Vzz. These counts move charge from anions to cations, so they compare only between sites with like neighbours, and to about 0.03 electron. A positive imbalance makes Vzz more positive, but uneven p orbitals, which aren't counted, often outweigh it.", "The isomer shift is against a source in Pt, from the density at the nucleus by a straight line that is fitted to the measured shifts of 12 sites. It misses those by nearly a fifth of their range, so the shift isn't given as a value."]}, "run_times": {"this_property": ["r²SCAN single point with electric field gradients (16 atoms, 648 k-points): 3.5 min on 4 vCPUs (Intel Xeon).", "r²SCAN single point with electric field gradients on a coarser k-mesh as a check (16 atoms, 294 k-points): 2.6 min on 4 vCPUs (Intel Xeon).", "r²SCAN single point (16 atoms, 294 k-points): 22 s on 16 vCPUs (AMD EPYC).", "Together these used 30 vCPU-minutes."]}}